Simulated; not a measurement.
{"formula": "ZrVAg", "space_group": "P4/nmm", "property": "magnetic ground state among collinear orders", "method": {"name": "r²SCAN", "program": "dft", "known_error": "On metals of V to Ni other than oxides and halides in our tests, it told rightly whether a magnet has a net moment or is an antiferromagnet in 82 of 96, made strong magnets' net moments 14% too large on average, and gave moments to 13 of 22 that have no magnetic order. Its competing phases and elements may have used any of our builds. Put on one zero, their energies agreed within 0.13 meV per atom in nine of ten, but about one magnetic run in fifty ended in another state."}, "notes": ["The moments are spins alone, and a site's is that within a sphere whose radius is about 0.4 of its atom's shortest bond.", "Plain r²SCAN's moments in the antiferromagnetic metals that we tested were about right where the measured ones are large, but 1 to 2 μB too high where those are about 2 μB or less. Plain r²SCAN also gives moments, small or large, to many metals that have no magnetic order."], "caution": "Some of these results are doubtful; see the notes after them.", "values": {"magnetic_order": "antiferromagnetic", "kind_of_order_is_decided_in_this_method": true, "net_moment_μB_per_formula_unit": 0.0, "site_moments_μB": {"Zr": [0.06, -0.06], "V": [1.21, -1.21]}, "list_of_orders": [{"order": "the ground state's order (spins opposed in half of the V–V pairs at 2.52 Å)", "energy_meV_per_magnetic_atom": -1.3}, {"order": "no moments", "energy_meV_per_magnetic_atom": 0}]}, "structure": {"origin_choice": 2, "cell": {"a": 3.093, "c": 11.346}, "sites": [["Zr", "2c", 0.25, 0.25, 0.2274], ["V", "2c", 0.25, 0.25, 0.9391], ["Ag", "2c", 0.25, 0.25, 0.582]], "relaxed_in": "r²SCAN", "starting_structure": "a calculated one from the Alexandria database"}, "ground_state": {"method": "r²SCAN", "program": "dft", "energy_above_hull_meV_per_atom": 84}, "notes_on_the_results": {"notes": ["By their coarse meshes of k-points, the list's energies can be several meV off.", "Spins are opposed in half of the V–V pairs at 2.59 Å and in all at 3.09 Å. The spins form alternating (110) layers, 2.2 Å apart. Only some starts reach its moments, and DFT often gives such a metal moments that the real one lacks, so this one's may not be real.", "This is the lowest state found from nine collinear starts. The list's distances and energies, per V, are from rougher runs with fewer k-points, on the structure relaxed from parallel spins. With the two compared states relaxed and with the full k-points, this state lies 4.7 meV per V below the state without moments.", "In its magnetic order, a distortion strains the crystal by up to 0.6%, which is averaged out in the structure that is given."]}}